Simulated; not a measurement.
{"formula": "BiNiO3", "space_group": "R-3", "property": "magnetic ground state among collinear orders", "method": {"name": "r²SCAN+U (U = 2.4 eV on Ni)", "program": "dft", "known_error": "On oxides and halides with a U in our tests, it told rightly whether a magnet has a net moment or is an antiferromagnet in 158 of 184, missed measured ordered moments by 0.3 μB on average, and gave an order to 10 of 11 that really have none. Its competing phases and elements may have used any of our builds. Put on one zero, their energies agreed within 0.13 meV per atom in nine of ten, but about one magnetic run in fifty ended in another state."}, "notes": ["The moments are spins alone, and a site's is that within a sphere whose radius is about 0.4 of its atom's shortest bond.", "The values with spin–orbit coupling rest on a further run, with no atom moved and the spins started along c. All the others leave it out.", "Moments that are too large can reverse the polarisation's sign, as they do in iron."], "caution": "Some of these results are doubtful; see the notes after them.", "structure": {"cell": {"a": 5.495, "c": 14.406}, "sites": [["Bi", "6c", 0, 0, 0.1351], ["Ni", "6c", 0, 0, 0.3473], ["O", "18f", 0.0235, 0.3037, 0.2541]], "relaxed_in": "r²SCAN+U (U = 2.4 eV on Ni)", "starting_structure": "a calculated one from the Open Quantum Materials Database"}, "values": {"magnetic_order": "ferromagnetic", "kind_of_order_is_decided_in_this_method": false, "net_moment_μB_per_formula_unit": 1.12, "magnetisation_T": 0.21, "site_moments_μB": {"Bi": -0.08, "Ni": 1.65, "O": -0.16}, "spin_polarisation_at_fermi_level_percent": -75, "with_spin_orbit": {"sizes_of_spin_moments_μB": {"Ni": 1.64, "O": 0.16}, "net_spin_moment_μB_per_formula_unit": 1.1}, "without_it_on_the_same_k_points": {"sizes_of_spin_moments_μB": {"Ni": 1.65, "O": 0.16}, "net_spin_moment_μB_per_formula_unit": 1.11}, "list_of_orders": [{"order": "parallel spins", "energy_meV_per_magnetic_atom": 0}, {"order": "spins opposed in all of the Ni–Ni pairs at 3.20 Å and none at 4.40 Å", "energy_meV_per_magnetic_atom": 10.3}, {"order": "spins opposed in all of the Ni–Ni pairs at 3.20 Å and all at 4.40 Å", "energy_meV_per_magnetic_atom": 11.6}, {"order": "spins opposed in none of the Ni–Ni pairs at 3.20 Å and half at 4.40 Å", "energy_meV_per_magnetic_atom": 13.9}]}, "measured": ["Measured on NiBiO3 (P-1): ordered moment 1.76 μB (for Ni, 5 K, neutron powder diffraction)."], "ground_state": {"method": "r²SCAN+U", "program": "dft", "energy_above_hull_meV_per_atom": 143}, "notes_on_the_results": {"notes": ["By their coarse meshes of k-points, the list's energies can be several meV off.", "The polarisation is averaged over about 0.1 eV, and is negative since it favours the minority spin.", "Another structure of this formula, one from the Materials Project in space group P2_1/m, lies 110 meV per atom below the crystal.", "The magnetic order is undecided, since the lowest states are too close to rank with confidence. One of them has opposed spins and no net moment, and the values are for another.", "This is the lowest state found from ten collinear starts. The list's distances and energies, per Ni, are from rougher runs with fewer k-points, on the structure relaxed from parallel spins. With the two compared states relaxed and with the full k-points, the best other state lies 3.5 meV per Ni higher. The list leaves out further states, from +21 up.", "The electrons with a U may settle in several states, and this is the lowest that a search found in this cell.", "The minority spin has a gap of 2.36 eV, with the Fermi level within 0.05 eV of its lower edge.", "The crystal comes out as a metal with its U, which suits insulators: a U favours moments, and an order of charges or orbitals that would open a gap can be missed."]}}